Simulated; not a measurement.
{"formula": "TaFeCo", "space_group": "Imma", "property": "magnetic moments under pressure", "method": {"name": "r²SCAN, from cells of slightly less and more volume with the shape and atoms relaxed, at 0 K", "program": "dft", "known_error": "In our tests of r²SCAN on three strongly magnetic metals, the net moment's fall with pressure was within 12% of the measured one in two of them, but three times too small in YFe₂, and in 29 crystals whose d ln m/d ln V was 1 or more, another meta-GGA found no magnetic order in half, and typically differed by a factor of two in the rest."}, "notes": ["The values leave out spin–orbit coupling.", "The remaining notes are on the crystal's structure and ground state.", "r²SCAN puts the magnetic metals Cr, Fe and Co too low in energy beside many of their compounds, so one that has been made can seem unstable, most of all where that element is among its competing phases.", "r²SCAN can give a metal moments that are too large, or that the real one lacks, and can choose the wrong order."], "caution": "The crystal's structure or ground state is in some doubt; see the notes after the results.", "structure": {"cell": {"a": 4.754, "b": 4.941, "c": 6.674}, "sites": [["Ta", "4e", 0, 0.25, 0.6198], ["Fe", "4c", 0.25, 0.25, 0.25], ["Co", "4a", 0, 0, 0]], "relaxed_in": "r²SCAN", "starting_structure": "a calculated one from the Alexandria database"}, "values": {"log_moment_slope_with_log_volume": 1.3, "hydrostatic_bulk_modulus_GPa": 197}, "ground_state": {"method": "r²SCAN", "program": "dft", "energy_above_hull_meV_per_atom": 87, "magnetic_order": "ferromagnetic", "kind_of_order_is_decided_in_this_method": false}, "notes_on_the_results": {"notes": ["With 0.5% less and more volume (steps of 0.005 in ln V), and the shape and atoms relaxed, in the same magnetic order, the pressure changes by +1.016 and −0.953 GPa, which is a bulk modulus of 197 GPa. Each 1% of volume changes a by 0.33%, b by 0.40% and c by 0.27%.", "The integral of the spin density's size, which is 1.43 μB per atom, changes by −0.67% when squeezed and by +0.62% when stretched, so d ln m/d ln V is 1.30. The net moment changes by −0.0453 and +0.0672 μB per formula unit.", "The usual steps of 2%, with a looser tolerance on the forces, were set aside, since their modulus differed from that of a first calculation of the elastic constants. The cause may be numerical, but these results may also hold only for small changes of volume.", "Its elastic constants, which are themselves uncertain, give a hydrostatic bulk modulus that differs by over 5%, so the modulus and any slopes are rough.", "The three cells that give the values were all relaxed in the DFT code. The run times, inputs and messages also cover those of the larger steps.", "The remaining notes are on the crystal's structure and ground state.", "The magnetic order is undecided, since the lowest states are too close to rank with confidence."]}, "run_times": {"this_property": ["r²SCAN relaxation in a fixed cell, 8 runs (6 atoms, 1,152 k-points, spin-polarised): from 15 s (2 steps) to 62 s (5 steps) on 16 vCPUs (AMD EPYC), summing to 4.1 min.", "r²SCAN relaxation in a fixed cell, 5 runs (6 atoms, 1,152 k-points, spin-polarised): from 1.7 min (3 steps) to 4.1 min (9 steps) on 4 vCPUs (Intel Xeon), summing to 14 min.", "Together these used 2.0 vCPU-hours."]}}